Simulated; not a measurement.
{"material": "Fd-3m TiW(100) [bcc (100)] on Fm-3m Al(100)", "family": "joints between two conductors", "design": {"substrate": "Al", "film": "TiW", "fit": 1}, "method": "One abrupt interface between two stoichiometric slabs in vacuum, at 0 K, with the film strained to the substrate. Indices are on the axes of each space group's standard setting. Each crystal was relaxed beforehand in r²SCAN+rVV10 in VASP. The learned potential PET-MAD ranked its faces and endings, and with D3 chose the arrangement, and but for magnetic metals and some other magnets set the film's thinning and inner displacements and each slab's far face, which DFT holds as they are. r²SCAN+rVV10 in our DFT code (PAW, 480 eV, dipole correction) relaxed up to 6 Å on each side of the interface, and the same atoms of each slab alone, for up to three pairs of endings. The values are those of the pair with the highest work of separation less the cost of its two cuts, which is the potential's less what the bare slabs gain in DFT.", "check_against_measurements": {"summary": "The works were compared with published values for 30 pairs. The 6 pairs of solid elements, whose values rest on estimated surface energies, were 0.27 J/m² off (root mean square), but the 24 of a metal on a carbide, nitride or boride, mostly measured as liquid drops and then raised by 28% (the median by which the solid metals' calculated surface energies exceed their liquids' measured surface tensions), were 1.3 J/m² too high on average, and their differences hardly beat predicting none (1.15 against 1.26 J/m²). The work functions of 41 faces, nearly all of elements, were 0.31 eV off, and 0.11 eV too low on average. Works between other compounds, and the distance, are unchecked. About a fifth of the library was added after this comparison: most of its magnets, ordered alloys and semimetals, every crystal of over 24 atoms, and those with Pr, Nd or a noble gas.", "properties": {"work of separation": {"bar": "missed, with an error in a change of 1.18 J/m², against a bar of 0.45 and 1.44 for predicting no change", "least_change_taken_as_resolved": "1.45 J/m²"}, "contact potential": {"bar": "missed, with an error in a change of 0.41 eV, against a bar of 0.30 and 0.82 for predicting no change", "least_change_taken_as_resolved": "0.45 eV"}}}, "warnings": ["TiW is a small ordered cell, which stands for a crystal whose mixed atoms are usually disordered.", "Nothing tests how far the two crystals would react in time, or whether this interface could be grown. Other faces, endings or oxygen contents can give very different values."], "caution": "Some of these results are doubtful; see the notes after them.", "substrate": {"formula": "Al", "space_group": "Fm-3m", "lattice_lengths_A": [3.978, 3.978, 3.978], "face": "(100)", "cells_in_the_ending": 1, "outer_planes_before_relaxing": "Al, Al at 2.0 Å", "bare_work_function_eV": 4.36}, "film": {"formula": "TiW", "space_group": "Fd-3m", "lattice_lengths_A": [6.341, 6.341, 6.341], "face": "(100)", "cells_in_the_ending": 1, "outer_planes_before_relaxing": "TiW, TiW at 1.6 Å", "on_the_relaxed_bare_face": "each element's outermost atom lies at a depth of 0.0 Å for Ti and 0.2 Å for W", "note": "The lattice lengths are the unstrained crystal's, and the bare levels the strained film's.", "bare_work_function_eV": 3.89}, "fit": "2 cells of TiW(100) on 5 of Al(100), with [010] along [01-3], in 39.6 Å² and 62 atoms; the film is strained by −0.8% and −0.8% in the plane and +1.1% along its normal", "values": {"work_of_separation_J_per_m2": 3.65, "shortest_distance_across_A": 2.67, "contact_potential_eV": -0.47}, "standard_errors": {}, "definitions": {"work_of_separation_J_per_m2": "The energy to part the interface into two relaxed slabs, with the film still strained.", "shortest_distance_across_A": "The shortest distance between an atom of the substrate and one of the film.", "contact_potential_eV": "The film's work function less the substrate's, on the bare faces that join."}, "search": ["the learned potential PET-MAD, with D3's dispersion, relaxed 32 placings, and has a work of separation of 3.96 J/m² for this one", "TiW ends, before relaxing and in one cell of its face, in TiW, TiW at 1.6 Å", "TiW's indices are on its ordered cell's axes, and its (100) is the (100) face of its parent bcc"], "other_endings": [], "bonding": "shortest distance across 2.67 Å (Ti–Al, the film's atom first); contacts within 1.17 times their covalent radii and 0.7 Å of both atoms' shortest: Ti–Al 27.8 per nm² at 2.67–3.09 Å, W–Al 25.3 per nm² at 2.74–3.12 Å", "structure": {"cell_A": [[2.813, 5.625, 0.0], [-5.625, 2.813, 0.0], [0.0, 0.0, 38.4]], "symbols": "Al Al Al Al Al Al Al Al Al Al Al Al Al Al Al Al Al Al Al Al Al Al Al Al Al Al Al Al Al Al Ti W Ti W Ti W Ti W Ti W Ti W Ti W Ti W Ti W Ti W Ti W Ti W Ti W Ti W Ti W Ti W", "substrate_atoms": 30, "positions_from_the_learned_potential_A": [[-1.41, 4.22, 7.45], [-2.82, 2.81, 9.48], [-1.41, 4.22, 11.5], [-2.83, 2.85, 13.49], [-1.4, 4.22, 16.44], [-3.44, 3.55, 18.24], [-1.41, 7.03, 7.45], [-2.82, 5.62, 9.48], [-1.41, 7.03, 11.5], [-2.78, 5.64, 13.48], [-1.35, 6.78, 15.49], [-2.07, 6.26, 18.23], [-4.22, 4.22, 7.45], [2.81, 5.62, 9.48], [-4.22, 4.22, 11.5], [-5.62, 2.81, 13.66], [-3.96, 4.28, 15.49], [0.0, 0.01, 16.9], [1.4, 4.22, 7.45], [-0.0, 2.81, 9.48], [1.41, 4.22, 11.5], [-0.03, 2.8, 13.49], [1.16, 4.17, 15.49], [-0.73, 2.18, 18.22], [-1.41, 1.4, 7.45], [-0.0, 5.62, 9.48], [-1.41, 1.41, 11.5], [0.02, 5.59, 13.49], [-1.46, 1.66, 15.49], [0.65, 4.87, 18.24], [-0.71, 2.12, 30.95], [0.71, 4.93, 30.69], [1.41, 2.82, 29.34], [-1.4, 4.23, 29.32], [0.71, 4.93, 27.74], [-0.7, 2.12, 27.7], [-1.4, 4.23, 26.12], [1.41, 2.82, 26.12], [-0.7, 2.11, 24.53], [0.7, 4.93, 24.53], [1.41, 2.82, 22.91], [-1.41, 4.22, 22.94], [0.71, 4.92, 21.33], [-0.7, 2.11, 21.33], [-1.4, 4.22, 19.79], [-4.21, 5.62, 19.86], [-2.11, 6.34, 30.95], [-3.51, 3.52, 30.69], [-2.81, 1.41, 29.34], [0.0, 0.01, 29.32], [-3.51, 3.53, 27.74], [-2.11, 6.34, 27.7], [0.0, 0.01, 26.12], [-2.81, 1.42, 26.12], [-2.11, 6.34, 24.53], [-3.52, 3.52, 24.53], [-2.81, 1.41, 22.91], [0.0, 0.0, 22.93], [-3.52, 3.52, 21.33], [-2.11, 6.33, 21.33], [-5.62, 2.82, 19.69], [0.01, 7.03, 19.85]], "relaxed_positions_A": [[-1.41, 4.22, 7.45], [-2.82, 2.81, 9.48], [-1.41, 4.22, 11.5], [-2.82, 2.83, 13.48], [-1.4, 4.22, 16.54], [-3.45, 3.55, 18.26], [-1.41, 7.03, 7.45], [-2.82, 5.62, 9.48], [-1.41, 7.03, 11.5], [-2.79, 5.64, 13.48], [-1.39, 6.78, 15.48], [-2.06, 6.27, 18.25], [-4.22, 4.22, 7.45], [2.81, 5.62, 9.48], [-4.22, 4.22, 11.5], [-5.63, 2.81, 13.61], [-3.96, 4.24, 15.49], [0.0, 0.01, 16.95], [1.4, 4.22, 7.45], [-0.0, 2.81, 9.48], [1.41, 4.22, 11.5], [-0.02, 2.8, 13.49], [1.15, 4.2, 15.49], [-0.75, 2.17, 18.25], [-1.41, 1.4, 7.45], [-0.0, 5.62, 9.48], [-1.41, 1.41, 11.5], [0.01, 5.6, 13.49], [-1.42, 1.67, 15.49], [0.65, 4.88, 18.26], [-0.71, 2.11, 30.98], [0.71, 4.92, 30.73], [1.41, 2.81, 29.38], [-1.4, 4.22, 29.36], [0.71, 4.92, 27.78], [-0.7, 2.11, 27.74], [-1.4, 4.22, 26.16], [1.41, 2.81, 26.16], [-0.7, 2.11, 24.56], [0.71, 4.92, 24.56], [1.41, 2.81, 22.93], [-1.4, 4.22, 22.94], [0.71, 4.92, 21.35], [-0.7, 2.11, 21.37], [-1.4, 4.22, 19.83], [-4.22, 5.62, 19.89], [-2.11, 6.33, 30.98], [-3.51, 3.52, 30.73], [-2.81, 1.4, 29.38], [0.0, -0.0, 29.36], [-3.51, 3.52, 27.78], [-2.11, 6.33, 27.74], [0.0, 0.0, 26.16], [-2.81, 1.41, 26.16], [-2.11, 6.33, 24.56], [-3.51, 3.52, 24.56], [-2.81, 1.41, 22.92], [0.0, 0.0, 22.94], [-3.52, 3.51, 21.35], [-2.11, 6.33, 21.37], [-5.62, 2.82, 19.73], [0.0, 7.03, 19.9]], "largest_force_eV_per_A": 0.018}, "notes_on_the_results": {"warnings": ["The joined cell has rearranged, moving an atom of Al in Al by 1.2 Å, and another search could end elsewhere."]}, "run_times": ["structure search with the learned potential PET-MAD and D3 (62 atoms): 130 s on 16 vCPUs (AMD EPYC).", "r²SCAN+rVV10 relaxation of a slab in our DFT code, 3 runs (30 to 62 atoms): 31 to 353 s each on 16 vCPUs (AMD EPYC).", "r²SCAN+rVV10 single point of a slab in our DFT code, 3 runs (30 to 62 atoms): 14 to 96 s each on 16 vCPUs (AMD EPYC, Intel Xeon)."]}